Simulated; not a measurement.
{"formula": "SrNbF7", "space_group": "P2_1/m", "property": "pair of antisites", "of": {"defect": "Nb and Sr on each other's sites", "charge": 0}, "method": {"name": "r²SCAN supercell, relaxed in a fixed cell", "program": "dft", "known_error": "It wasn't checked against measurement; in our tests larger cells changed it by up to 0.52 eV, and may change it by more where the two atoms aren't neighbours or leave their sites."}, "notes": ["Two nearby atoms of unlike elements, from among Nb and Sr, were exchanged in a supercell of 108 atoms that repeats every 11.2 Å, and all atoms were relaxed in the fixed cell.", "Only the neutral defect was calculated, though in a crystal with a gap a charged one may cost less.", "The remaining notes are on the crystal's structure and ground state.", "The gap of a halide in r²SCAN is typically 25 to 35% too narrow, by our tests."], "values": {"energy_to_exchange_two_nearby_atoms_eV": 5.6}, "structure": {"cell": {"a": 4.872, "b": 7.216, "c": 6.716, "beta": 94.32}, "sites": [["Sr", "2e", 0.0312, 0.25, 0.3193], ["Nb", "2e", 0.4642, 0.25, 0.783], ["F", "2e", 0.1667, 0.25, 0.9546], ["F", "2e", 0.5812, 0.25, 0.5055], ["F", "2e", 0.6491, 0.25, 0.0525], ["F", "4f", 0.1908, 0.0756, 0.6418], ["F", "4f", 0.325, 0.5267, 0.2153]], "relaxed_in": "r²SCAN", "starting_structure": "a calculated one from the Open Quantum Materials Database"}, "ground_state": {"method": "r²SCAN", "program": "dft", "energy_above_hull_meV_per_atom": 0, "magnetic_order": "none"}, "notes_on_the_results": {"notes": ["The pair is Nb–Sr (3.63 Å), whose exchange takes 5.60 eV.", "The mean distance to the atoms that were nearest to each site goes from 1.96 to 2.45 Å with Sr on Nb's site (7 F, which end at 2.28 to 2.58 Å) and from 2.58 to 2.33 Å with Nb on Sr's site (9 F, which end at 1.84 to 3.26 Å). Those atoms are each site's nearest before the swap, and needn't be so afterwards. The distances that shorten by 0.4 Å or more, to under 3.6 Å, are 3 F–Nb from 2.54 to 1.89 Å, 1 F–Nb from 2.87 to 1.98 Å, 3 F–Nb from 2.59 to 2.08 Å, 1 F–Sr from 3.62 to 2.51 Å, 1 F–Nb from 3.53 to 2.28 Å, 1 F–Sr from 3.62 to 3.02 Å and 49 more, which may include new bonds. In all, 1 Nb and 10 F move by 0.6 to 1.4 Å.", "The crystal's gap in r²SCAN is 5.35 eV, and the swap leaves 14.0 electrons in it, about 0.6 eV above the valence band (from 0.3 to 0.8 eV in this cell), and 2.0 empty states in it, about 4.3 eV above the valence band, and 16.0 empty states in it, about 4.9 eV above the valence band. Further empty levels lie down to about 0.2 eV under the conduction band, and further filled levels lie up to about 0.3 eV above the valence band.", "One Sr lies 7.2 Å away, about as far as the supercell reaches, yet its bond to one F, which is 6.3 Å from the defect, goes from 2.60 to 2.80 Å. So the distortion may be that of the defect and its copies together, and a lone one's may differ. A learned potential (PET-OMat) finds the crystal itself ready to distort, which may be its own error, so DFT started from the undistorted crystal. Other minima weren't looked for, and one may be lower."]}, "run_times": {"this_property": ["The learned potential PET-OMat, relaxations of a supercell with an antisite pair (108 atoms, 1 defect position): 2.1 min on 16 vCPUs (AMD EPYC).", "r²SCAN relaxation in a fixed cell, 2 runs (108 atoms, 9 k-points): 62 s (7 steps) and 1.8 min (13 steps) on 16 vCPUs (AMD EPYC).", "r²SCAN single point, 3 runs (108 atoms): from 32 s (12 k-points) to 69 s (9 k-points, spin-polarised) on 16 vCPUs (AMD EPYC), summing to 2.7 min.", "r²SCAN single point, 2 runs (18 atoms): 12 s (54 k-points) and 15 s (72 k-points) on 4 vCPUs (Intel Xeon).", "Together these used 2.1 vCPU-hours.", "Its runs, timed or not, include those on the perfect crystal."]}}